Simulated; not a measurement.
{"formula": "Cs2CdSn3Se8", "space_group": "P2_12_12_1", "property": "the band gap in LAK, TASK, mTASK or HLE17, semilocal stand-ins for a hybrid", "method": {"name": "a meta-GGA made for gaps, starting from the crystal as relaxed in r²SCAN+rVV10", "program": "VASP 6.6.1", "settings": {"functional": "LAK"}, "run_in": "LAK", "in_general": "Each meta-GGA is self-consistent on the ground state's structure and magnetic order, without spin–orbit coupling. Against measured gaps, our mean signed errors for s–p semiconductors and for insulators over 4.5 eV were: TASK +0.1 and −0.5 eV, mTASK +0.4 and +0.5, LAK −0.2 and −2.4, HLE17 −0.3 and −1.7, and r²SCAN −0.6 and −2.5. All were low for oxides with empty d shells, and TASK averaged −0.7 in oxides and fluorides. VASP gives the levels, and our own scripts find the band edges. Any check in GPAW calls Libxc through a wrapper of our own for LAK and HLE17, and makes some of its PAW files afresh."}, "structure": {"cell": {"a": 7.962, "b": 12.67, "c": 18.559}, "sites": [["Cs", "4a", 0.2442, 0.1844, 0.1565], ["Cs", "4a", 0.249, 0.8787, 0.0499], ["Cd", "4a", 0.0169, 0.9978, 0.3461], ["Sn", "4a", 0.0077, 0.479, 0.6535], ["Sn", "4a", 0.2341, 0.4258, 0.9847], ["Sn", "4a", 0.2393, 0.4433, 0.3231], ["Se", "4a", 0.0088, 0.1163, 0.9499], ["Se", "4a", 0.0151, 0.107, 0.7376], ["Se", "4a", 0.0253, 0.8751, 0.2298], ["Se", "4a", 0.0337, 0.8682, 0.4587], ["Se", "4a", 0.2358, 0.6323, 0.1588], ["Se", "4a", 0.2352, 0.6239, 0.9542], ["Se", "4a", 0.2411, 0.8596, 0.8506], ["Se", "4a", 0.2411, 0.6418, 0.3546]], "relaxed_in": "r²SCAN+rVV10", "starting_structure": "a measured one from the Crystallography Open Database"}, "values": {"band_gap_in_LAK_in_eV": 1.81, "excess_of_the_least_direct_gap_over_the_band_gap_in_LAK_in_eV": 0}, "notes_on_the_results": {"notes": ["Band gap in LAK, by VASP, on the structure that r²SCAN+rVV10 gave: 1.81 eV, direct, at Γ.", "Band gap in r²SCAN+rVV10 itself, by our DFT code in the ground state: 1.53 eV, direct, at Γ."]}, "run_times": {"this_calculation": ["VASP, LAK ground state and band-edge search (56 atoms, 6 k-points): 59 min on 60 vCPUs (Intel Xeon)."]}}